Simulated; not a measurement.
{"formula": "Ca3Ag3Sn", "space_group": "C2/m", "property": "Bader charges", "method": {"name": "r²SCAN, with Bader's analysis of the density", "program": "our DFT code", "known_error": "In our tests on over 100 crystals, our DFT code's and VASP's mean charges of an element differed by 0.01 e in the median, and by about 0.3 e at most, in perchlorates, where our DFT code's match a calculation with all the electrons."}, "notes": ["Sites are numbered by element in the order of the structure's list, and are given only where an element's atoms differ by 0.05 e or more.", "A Bader charge is not an oxidation state: in a salt it's usually smaller, and in an alloy it also counts how the atoms share the space.", "Our own script averages the atoms' charges, and gives any maximum of the density on a bond between two like atoms of a non-metal or metalloid to those atoms.", "Electrons between the atoms, as in an electride, count as an atom's unless the density has a maximum there.", "The values leave out spin–orbit coupling."], "structure": {"cell": {"a": 11.272, "b": 4.519, "c": 15.374, "beta": 108.5}, "sites": [["Ca", "4i", 0.0309, 0, 0.3867], ["Ca", "4i", 0.1089, 0, 0.9236], ["Ca", "4i", 0.2447, 0, 0.2274], ["Ag", "4i", 0.3675, 0, 0.4634], ["Ag", "4i", 0.3924, 0, 0.9251], ["Ag", "4i", 0.4739, 0, 0.774], ["Sn", "4i", 0.26, 0, 0.6162]], "relaxed_in": "r²SCAN", "starting_structure": "a calculated one from the Alexandria database"}, "values": {"mean_charges_e": {"Ca": 1.38, "Ag": -1.11, "Sn": -0.79}, "charges_of_unlike_sites_e": {"Ag1": -0.74, "Ag2": -1.29, "Ag3": -1.31}, "mean_basin_volumes_Å3": {"Ca": 16.2, "Ag": 34.5, "Sn": 33.4}}, "ground_state": {"method": "r²SCAN", "program": "our DFT code", "energy_above_hull_meV_per_atom": 97, "magnetic_order": "none"}, "run_times": {"this_property": ["Our DFT code, r²SCAN single point with Bader charges (14 atoms, 288 k-points): 39 s on 16 vCPUs (Intel Xeon)."]}}